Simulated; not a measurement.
{"formula": "Ca2ScHfBi4", "space_group": "P2/m", "property": "surface energy and work function", "of": {"face": "(1 0 -1)", "terminations": ["Bi, with CaSc at 0.11 Å beneath it as cut", "Bi, with CaHf at 0.09 Å beneath it as cut"]}, "method": {"name": "r²SCAN+rVV10 on a slab", "program": "dft", "known_error": "In our r²SCAN tests, work functions were 0.2 eV too low on average and up to 0.7 (37 faces of 16 crystals), and five elements' mean surface energies within 21% of measurement; compounds' are untested."}, "notes": ["The surface stress is rough: in our test on one face of a metal, it went from 0.8 to 1.9 N/m with the mesh and the thickness.", "The cut breaks 5.2 Ca–Bi (3.19 to 3.22 Å), 2.6 Hf–Bi (2.98 Å) and 2.6 Sc–Bi (3.00 Å) bonds per nm², for the two new faces together.", "The slab's two sides differ, so its energy and stress are their means, and any pair of numbers is in the order of the terminations.", "The slab is bare and stoichiometric. A learned potential (PET-OMat) chose its cut and starting positions, from which r²SCAN+rVV10 relaxed it, with its middle held. A reconstruction may have been missed, and no other thickness was tried.", "The values leave out spin–orbit coupling."], "structure": {"cell": {"a": 7.441, "b": 4.295, "c": 7.818, "beta": 108.43}, "sites": [["Ca", "1a", 0, 0, 0], ["Ca", "1e", 0.5, 0.5, 0], ["Sc", "1f", 0, 0.5, 0.5], ["Hf", "1g", 0.5, 0, 0.5], ["Bi", "2m", 0.2444, 0, 0.7263], ["Bi", "2n", 0.2601, 0.5, 0.2742]], "relaxed_in": "r²SCAN+rVV10", "starting_structure": "a calculated one from the Alexandria database", "slab": {"atoms": 24, "thickness_A": 18.5, "surface_cell": {"a": 4.29, "b": 8.93, "gamma": 90.0}}}, "values": {"mean_surface_energy_J_per_m2": 0.65, "work_function_eV": [4.48, 4.54], "mean_tensile_surface_stress_averaged_over_directions_N_per_m": 1.1, "outer_atoms_move_out_from_slab_middle_A": [{"Bi": 0.17}, {"Bi": 0.2}]}, "ground_state": {"method": "r²SCAN+rVV10", "program": "dft", "energy_above_hull_meV_per_atom": 10, "magnetic_order": "none"}, "run_times": {"this_property": ["The learned potential PET-OMat, first guess at the structure, which DFT may not use (8 atoms): 6 s on 4 vCPUs (AMD EPYC).", "The learned potential PET-OMat, screening and relaxations of candidate slabs, 4 runs (at most 112 atoms): from 37 s (1 face) to 3.5 min (13 faces) on 16 vCPUs, summing to 6.3 min.", "r²SCAN+rVV10 relaxation in a fixed cell, 5 runs (cell with vacuum): from 24 s (16 atoms, 45 k-points, 4 steps) to 2.9 min (32 atoms, 25 k-points, 7 steps) on 16 vCPUs, summing to 5.7 min.", "r²SCAN+rVV10 single point, 9 runs: from 12 s (8 atoms, 1,001 k-points) to 99 s (32 atoms, 56 k-points, cell with vacuum) on 16 vCPUs, summing to 6.1 min.", "Together these used 4.8 vCPU-hours.", "These runs were for 5 cuts of its faces together."]}}